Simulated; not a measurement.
{"formula": "TiS2", "space_group": "P-3m1", "property": "vacancy", "of": {"defect": "Ti vacancy", "charge": 0}, "method": {"name": "r²SCAN+rVV10 supercell, relaxed in a fixed cell", "program": "dft", "known_error": "In 25 pure metals the vacancy's energy was 0.3 eV from the measured one on average and up to 1.1 eV off, and five vacancies other than O's in compounds with a gap were 0.2 to 1.1 eV too low; no alloy or metallic compound was checked, and of magnetic compounds only two oxides, whose O vacancies were 0.3 and 0.9 eV too high."}, "notes": ["It is in a supercell of 72 atoms that repeats every 11.5 Å.", "In the compound the chemical potential of Ti is at most its element's, and wherever it is lower, the vacancy costs less by as much.", "Only the neutral defect was calculated, though in a crystal with a gap a charged one may cost less."], "caution": "Some of these results are doubtful; see the notes after them.", "structure": {"cell": {"a": 3.411, "c": 5.74}, "sites": [["Ti", "1a", 0, 0, 0], ["S", "2d", "1/3", "2/3", 0.2448]], "relaxed_in": "r²SCAN+rVV10", "starting_structure": "a measured one from the Crystallography Open Database"}, "values": {"formation_energy_with_its_atom_put_in_its_element_eV": 6.51, "element_as": "ω-Ti (space group P6/mmm, lower in r²SCAN+rVV10 than its usual form)", "change_of_net_moment_muB": 0.0}, "ground_state": {"method": "r²SCAN+rVV10", "program": "dft", "energy_above_hull_meV_per_atom": 0, "magnetic_order": "none"}, "notes_on_the_results": {"notes": ["With no atom moved, it would take 8.29 eV in a run without spin, and perhaps far less with spin. In the unrelaxed cell, electrons or holes crowd the bands, for which our own rough estimate has taken 0.16 eV off. Without such corrections, relaxing gains 1.94 eV.", "Relaxing moves the nearest atoms: 6 S by between 1.52 Å inwards and 0.10 Å outwards. The distances that shorten by 0.4 Å or more, to under 3.6 Å, are 2 S–S from 3.43 to 2.09 Å, 2 S–Ti from 4.18 to 3.54 Å and 1 S–S from 4.84 to 3.19 Å.", "The crystal's gap in r²SCAN+rVV10 is 0.13 eV, and the vacancy leaves no level deep in it, and no free electrons or holes.", "A learned potential (PET-OMat) gave DFT its first guess. It also pushed the atoms around this vacancy to look for other minima, and the lowest that it reached in that way led DFT to the form that counts. Such a search can miss a still lower one. Four further starting structures for DFT had a new bond or two between the vacancy's anions. Those gave no clearly lower form. Also relaxed: the same site from a starting structure with bonded anions, 0.64 eV higher (its largest move is S's 0.72 Å and its shortest new contact is S–S at 2.09 Å); the same site from a starting structure with bonded anions, 1.25 eV higher (its largest move is S's 0.72 Å and its shortest new contact is S–S at 1.99 Å); the same site from the undistorted crystal, 1.30 eV higher (its largest move is Ti's 0.09 Å); the same site from a starting structure with bonded anions, 1.73 eV higher.", "The remaining notes are on the crystal's structure and ground state.", "In r²SCAN+rVV10, a gap as narrow as this crystal's is often half the real one, or less."]}, "run_times": {"this_property": ["The learned potential PET-OMat, relaxations of a supercell with a vacancy (71 atoms, 1 defect position): 30 s on 16 vCPUs (AMD EPYC).", "r²SCAN+rVV10 relaxation in a fixed cell, 8 runs (2×2×2 k-mesh): from 27 s (71 atoms, 5 steps) to 1.7 min (71 atoms, spin-polarised, 7 steps) on 16 vCPUs (AMD EPYC), summing to 8.2 min.", "r²SCAN+rVV10 single point, 15 runs: from 15 s (71 atoms, 2×2×2 k-mesh) to 2.1 min (71 atoms, 4×4×4 k-mesh) on 16 vCPUs (AMD EPYC), summing to 13 min.", "r²SCAN+rVV10 single point, 2 runs (3 atoms): 5 s (192 k-points) and 8 s (1,536 k-points) on 4 vCPUs (AMD EPYC).", "Together these used 5.8 vCPU-hours.", "Its runs, timed or not, include those on the perfect crystal, but not any shared ones behind its element's energy."]}}